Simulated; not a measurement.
{"formula": "Hf6CO", "space_group": "P-31c", "property": "dilute substitutional solute", "of": {"solute": "Si"}, "method": {"name": "r²SCAN supercell, relaxed in a fixed cell and corrected for its strain", "program": "dft", "known_error": "In pure non-magnetic metals, plain r²SCAN missed 22 measured heats of solution by 0.13 eV on average and up to 0.5, 32 changes of volume by 0.6 Å³ and up to 3.8, with transition metals' the worst, and 18 bindings with a vacancy by 0.07 eV and up to 0.2, and all three heats at saturation were 0.3 to 0.7 eV too high; no compound was checked."}, "notes": ["One atom of Si took the place of one of O or C or Hf in a supercell of 48 atoms that repeats every 9.7 Å, and the atoms were relaxed in the fixed cell. Each of three unlike sites was calculated.", "The values leave out spin–orbit coupling."], "caution": "Some of these results are doubtful; see the notes after them.", "structure": {"cell": {"a": 5.595, "c": 10.437}, "sites": [["Hf", "12i", 0.0093, 0.3307, 0.1236], ["C", "2b", 0, 0, 0], ["O", "2c", "1/3", "2/3", 0.25]], "relaxed_in": "r²SCAN", "starting_structure": "a calculated one from the Alexandria database"}, "values": {"replaces": "O", "heat_of_solution_from_its_element_eV": 0.76, "chemical_potential_of_the_replaced_atom_for_that_heat_from_its_element_eV": -5.67, "heat_of_solution_at_saturation_eV": 3.0, "change_of_volume_Å3_per_solute_atom": 17.4}, "ground_state": {"method": "r²SCAN", "program": "dft", "energy_above_hull_meV_per_atom": 43, "magnetic_order": "none"}, "notes_on_the_results": {"notes": ["Its heat of solution on O is 0.76 eV, counted from Si (space group Fd-3m). By these energies the host lies above a mixture of other phases, and so can't grow in equilibrium. The conditions that those would set stand in for its growth, with a chemical potential, counted from the element at 0 K, of −5.67 eV for O. The heat would be 0.80 eV on C and 1.19 eV on Hf. At saturation the heat on O is 3.00 eV, with chemical potentials, counted from the elements at 0 K, of −2.24 eV for Si and −5.67 eV for O, in equilibrium with solid HfO₂ from the Materials Project, solid Hf₆O (structure by analogy) and solid Hf₂Si from the Materials Project. That heat depends on how stable solid Hf₆O really is, for which only a predicted structure was used. The higher the heat at saturation, the less dissolves. The host lies 43 meV per atom above its competing phases of other formulas, and is taken as level with them for the chemical potentials, which is a convention: setting them by the host and some of those phases could move a heat by many times that much.", "With the Si on O, relaxing moves the nearest atoms: 6 Hf by 0.24 Å outwards. The Si stays on the site, and as nearest neighbours has 6 Hf at 2.50 Å. By the cell's stress and the host's bulk modulus, each atom of Si would swell the crystal by 17.4 Å³, or 98% of a mean atom's volume. For the fixed cell's strain, 0.12 eV has been taken off its energy there. For a large misfit, larger cells changed the heats by up to 0.2 eV in our three tests, and may change them by more. This state has no moments, and no run started with one on the solute.", "On C the Si would change the volume by +13.4 Å³, and has 6 Hf at 2.48 Å. On Hf it would change the volume by −6.0 Å³, and has 1 C at 1.94 Å, 2 Hf at 2.85 to 2.88 Å and 1 O at 2.88 Å.", "No site between the atoms was calculated. Each cell was relaxed again after the Si had been pushed 0.3 Å off its place, so that no symmetry could hold it. That gained no more than 0.02 eV. A lower form may still have been missed. Zero-point motion and the entropy of vibrations are left out."]}, "run_times": {"this_property": ["Choice of a supercell: 2 s on 16 vCPUs (Intel Xeon).", "r²SCAN single point, 6 runs: from 75 s (16 atoms, 540 k-points) to 14 min (48 atoms, 180 k-points) on 16 vCPUs, summing to 22 min.", "r²SCAN relaxation in a fixed cell, 9 runs (48 atoms, 18 k-points): from 43 s (4 steps) to 2.2 min (5 steps) on 16 vCPUs, summing to 11 min.", "Together these used 9.0 vCPU-hours.", "Its runs, timed or not, include those on the perfect crystal, but not any shared ones behind its elements' energies and its competing phases."]}}